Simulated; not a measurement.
{"formula": "Zr2Co", "space_group": "I4/mcm", "property": "relaxed structure and ground state", "method": {"name": "PBE", "program": "VASP 6.6.1", "in_general": "The crystal is relaxed with density functional theory in VASP, a plane-wave PAW code, using PBE, a GGA functional, with spin. DFT starts from a learned potential's guess (PET-MAD or PET-OMat) where that lies near the starting structure, and from the starting structure too where the guess goes far. A few collinear magnetic orders are tried wherever a moment survives, and the relaxation keeps the starting symmetry unless such an order lowers it. All this is at 0 K, for perfectly ordered crystals, without zero-point energy, spin–orbit coupling, a Hubbard U or long-range dispersion forces. VASP gives the energies, forces and stresses, and our own optimiser moves the atoms and the cell, with the stress corrected for the finite cutoff."}, "values": {"volume_Å3_per_atom": 18.45, "density_g_per_cm3": 7.24, "formation_energy_eV_per_atom": -0.27, "band_gap_eV": 0.0, "magnetic_order": "none"}, "structure": {"cell": {"a": 6.329, "c": 5.526}, "sites": [["Zr", "8h", 0.1722, 0.6722, 0], ["Co", "4a", 0, 0, 0.25]], "relaxed_in": "PBE", "starting_structure": "a measured one from the Crystallography Open Database", "before_relaxation": {"space_group": "I4/mcm", "cell": {"a": 6.364, "c": 5.518}, "sites": [["Zr", "8h", 0.1704, 0.6704, 0], ["Co", "4a", 0, 0, 0.25]]}}, "measured": ["Measured at an unlisted temperature: a = 6.364 Å and c = 5.518 Å (Havinga et al., Journal of the Less-Common Metals 27, 169, 1972; COD 1524514). The relaxed volume is 0.9% smaller. In the measured cell, the relaxed fractional coordinates put every atom within 0.02 Å of its measured place."], "notes_on_the_results": {"notes": ["Relaxed Zr₂Co: space group I4/mcm, 6 atoms in the primitive cell, 18.45 Å³ per atom, 7.24 g/cm³", "Neighbours: Zr has 4 Co at 2.72 Å and 11 Zr at 3.08 to 3.52 Å. Co has 8 Zr at 2.72 Å and 2 Co at 2.76 Å.", "Formation energy: −0.270 eV per atom, from hcp Zr (space group P6_3/mmc) and ferromagnetic hcp Co (space group P6_3/mmc).", "Magnetism: no moments. No lower state came from starting with parallel or opposed spins.", "Band gap (PBE): none, so it is a metal. The density of states at the Fermi level, averaged over about 0.1 eV, is 1.34 per eV per atom."]}, "run_times": {"this_calculation": ["VASP, PBE single point, 9 runs: from 24 s (6 atoms, 6×6×6 k-mesh, light settings) to 5.5 min (12 atoms, 108 k-points, spin-polarised, light settings) on 16 vCPUs, summing to 15 min.", "The learned potential PET-OMat, finite-difference Hessian to precondition DFT's relaxation (6 atoms): 8 s on 4 vCPUs (AMD EPYC).", "VASP, PBE relaxation (6 atoms, 192 k-points, 4 steps): 83 s on 16 vCPUs (Intel Xeon).", "VASP, PBE single point with band energies (6 atoms, 8×8×8 k-mesh, bands at 106 k-points): 81 s on 16 vCPUs (AMD EPYC).", "Together these used 4.7 vCPU-hours."]}}